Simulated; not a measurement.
{"formula": "Mn2Pd6Sb", "space_group": "C2/m", "property": "Mössbauer parameters", "of": {"nucleus": "121Sb"}, "method": {"name": "r²SCAN", "program": "dft", "known_error": "In our tests its isomer shifts missed 16 measured ones by 0.5 mm/s on average, and its quadrupole couplings missed 83 measured ones of various elements, three of them Sb's, by 10% in the median."}, "notes": ["The parameters are for atoms at rest. Velocities are for the γ ray of 37.13 keV. The coupling is eQVzz, for the ground level's tabulated quadrupole moment Q of −543 mb (Stone, IAEA, INDC(NDS)-0833, 2021).", "The hyperfine field rests on the calculated magnetic order, leaves out its orbital and dipolar parts, and isn't given as a value. At Sb in Pd₂MnSb it was 15% too large (Phys. Rev. C 13, OSTI 7362589).", "The isomer shift is against InSb, from the density at the nucleus by a straight line that is fitted to the measured shifts of 16 sites. In our tests that line put InSb itself at +0.47 mm/s, and not at zero. How well it ranks similar crystals hasn't been tested.", "Spin–orbit coupling is left out, which can move the gradients at and beside Sb. In our tests it moved some heavy elements' by next to nothing, and Bi's in Bi₂Se₃ by over half.", "The gradients are those of the magnetic state, whose order, uneven filling of the orbitals or slight distortion can give a site a gradient or an asymmetry that the structure's symmetry forbids.", "Where the asymmetry is near 1, the signs and Vzz's axis say little.", "The remaining notes are on the crystal's structure and ground state.", "r²SCAN can give a metal moments that are too large, or that the real one lacks, and can choose the wrong order."], "values": {"sites": {"Sb": {"isomer_shift_mm_per_s": 1.77, "quadrupole_coupling_mm_per_s": 1.87, "Vzz_1e21_V_per_m2": -4.26, "asymmetry": 0.87, "Vzz_axis": "at 22° to its shortest bond (to Pd)", "contact_hyperfine_field_T": null}}}, "structure": {"cell": {"a": 8.581, "b": 4.102, "c": 8.239, "beta": 104.6}, "sites": [["Mn", "4i", 0.313, 0, 0.7541], ["Pd", "4i", 0.0081, 0, 0.3303], ["Pd", "4i", 0.3378, 0, 0.4471], ["Pd", "4i", 0.3398, 0, 0.1053], ["Sb", "2a", 0, 0, 0]], "relaxed_in": "r²SCAN", "starting_structure": "a calculated one from the Alexandria database"}, "ground_state": {"method": "r²SCAN", "program": "dft", "energy_above_hull_meV_per_atom": 72, "magnetic_order": "antiferromagnetic"}, "notes_on_the_results": {"notes": ["At Sb the calculation gives a contact hyperfine field of size 25.9 T.", "By Löwdin's projections, Sb's valence shell holds 1.59 s and 3.56 p electrons, of which the p orbital along the axis of Vzz holds 1.18 electrons, and the two across it 1.19 each on average. These counts move charge from anions to cations, so they compare only between sites with like neighbours, and to about 0.03 electron. In our tests an imbalance of under 0.2 electron followed the gradient poorly. In a few test crystals an s electron was worth about −19 mm/s of shift, and a p electron +1."]}, "run_times": {"this_property": ["r²SCAN single point with electric field gradients, 2 runs (18 atoms, spin-polarised): 62 s (400 k-points) and 2.3 min (768 k-points) on 16 vCPUs (AMD EPYC).", "r²SCAN single point (18 atoms, 392 k-points, spin-polarised): 88 s on 16 vCPUs (AMD EPYC).", "Together these used 77 vCPU-minutes."]}}